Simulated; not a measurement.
{"formula": "Ca2Sn2Bi3", "space_group": "C2/m", "property": "plasma frequency and Fermi velocity", "method": {"name": "r²SCAN+rVV10", "program": "The DFT code and BoltzTraP2 26.3.1", "known_error": "In our tests on 28 metals, its plasma frequencies missed the measured ones by 13% in the median and were mostly too high, most of all in the magnets Fe and FeSn, at 1.7 and 2.6 times the measured."}, "notes": ["BoltzTraP2 interpolated the bands from 1986 irreducible k-points. The sums over the Fermi surface are at 300 K, without spin–orbit coupling. The plasma frequency is Drude's, unscreened. All electrons are taken to have one mean free path λ, which isn't calculated. Correlations that make electrons heavier are left out."], "values": {"plasma_frequency_eV": 2.43, "rms_fermi_velocity_1e5_m_per_s": 5.58, "resistivity_times_mean_free_path_1e-16_ohm_m2": 48.0, "lowest_plasma_frequency_eV": 1.15, "highest_plasma_frequency_eV": 3.51, "resistivity_times_mean_free_path_along_best_axis_1e-16_ohm_m2": 23.5, "resistivity_times_mean_free_path_along_worst_axis_1e-16_ohm_m2": 190}, "structure": {"cell": {"a": 12.053, "b": 4.439, "c": 9.923, "beta": 121.68}, "sites": [["Ca", "4i", 0.2657, 0, 0.8039], ["Sn", "4i", 0.3181, 0, 0.4817], ["Bi", "2a", 0, 0, 0], ["Bi", "4i", 0.4447, 0, 0.2057]], "relaxed_in": "r²SCAN+rVV10", "starting_structure": "a calculated one from the Alexandria database"}, "ground_state": {"method": "r²SCAN+rVV10", "program": "dft", "energy_above_hull_meV_per_atom": 77, "magnetic_order": "none"}, "notes_on_the_results": {"notes": ["The plasma frequency is 3.51 eV along b, 2.00 at 13° from c and 1.15 at 13° from the normal to the bc plane, with a root mean square of 2.43. On their own k-mesh, these sums have 0.23 states per eV and atom at the Fermi level.", "The resistivity times λ is 23.5 × 10⁻¹⁶ Ω m² along b, 68.4 at 14° from c and 190 at 14° from the normal to the bc plane, with a harmonic mean of 48.0."]}, "run_times": {"this_property": ["r²SCAN+rVV10 single point with band energies, 7 runs (7 atoms, 240 k-points): from 9 s (bands at 112 k-points) to 21 s (bands at 1,986 k-points) on 16 vCPUs (AMD EPYC), summing to 1.8 min.", "BoltzTraP2, band interpolation and Boltzmann transport, 4 runs (7 atoms): from 3 s (4 bands, 112 irreducible k-points) to 16 s (5 bands, 1,986 irreducible k-points) on 4 vCPUs (Intel Xeon), summing to 26 s.", "Together these used 31 vCPU-minutes."]}}